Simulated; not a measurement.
{"formula": "Ba4SrSn5O15", "space_group": "R-3m", "property": "effective masses", "method": {"name": "r²SCAN without spin–orbit coupling or phonons, as the bare bands' conductivity masses, averaged over each edge's carriers at 300 K", "program": "The DFT code and BoltzTraP2 26.3.1", "known_error": "In our tests against HSE06 with spin–orbit coupling, r²SCAN's mean masses were 8% off for the electrons of 12 semiconductors and 13% off for the holes of nine, which were mostly too light."}, "notes": ["A carrier's mass is the harmonic mean over directions.", "The distance to the next band is the least at one k-point, among the states within 0.1 eV of the edge.", "The calculated cell is nearly 5 copies of a smaller one. That folds the bands, so the next band can be the same one, brought from another wavevector.", "The remaining notes are on the crystal's structure and ground state.", "The gap of an oxide of Zn, Cd, In or tetravalent Sn in r²SCAN is often half the real one."], "structure": {"cell": {"a": 5.824, "c": 35.637}, "sites": [["Ba", "6c", 0, 0, 0.2], ["Ba", "6c", 0, 0, 0.3994], ["Sr", "3a", 0, 0, 0], ["Sn", "3b", 0, 0, 0.5], ["Sn", "6c", 0, 0, 0.0995], ["Sn", "6c", 0, 0, 0.3003], ["O", "9e", 0.5, 0, 0], ["O", "18h", 0.1648, 0.8352, 0.9344], ["O", "18h", 0.1665, 0.8335, 0.1332]], "relaxed_in": "r²SCAN", "starting_structure": "a calculated one from the Materials Project"}, "values": {"electron_mass_mₑ": 0.21, "electron_density_of_states_mass_mₑ": 0.2, "effective_density_of_conduction_states_at_300_K_per_cm3": 2.3e+18, "distance_to_the_next_conduction_band_eV": 2.2, "hole_mass_mₑ": 2.1, "hole_masses_by_direction_mₑ": {"in the ab plane": 2.1, "along c": 2.2}, "hole_density_of_states_mass_mₑ": 5.3, "effective_density_of_valence_states_at_300_K_per_cm3": 3.1e+20, "distance_to_the_next_valence_band_eV": 0.0}, "ground_state": {"method": "r²SCAN", "program": "dft", "energy_above_hull_meV_per_atom": 8, "magnetic_order": "none"}, "run_times": {"this_property": ["r²SCAN single point with band energies, 5 runs (25 atoms, 32 k-points): from 8 s (bands at 28 k-points) to 51 s (bands at 320 k-points) on 16 vCPUs (AMD EPYC), summing to 1.9 min.", "r²SCAN single point with band energies (25 atoms, 32 k-points, bands at 16 k-points): 18 s on 4 vCPUs (AMD EPYC).", "BoltzTraP2, band interpolation and Boltzmann transport (25 atoms, 10 bands, 266 irreducible k-points): 18 s on 4 vCPUs (AMD EPYC).", "Together these used 33 vCPU-minutes."]}}